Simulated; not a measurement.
{"formula": "GdMn12", "space_group": "Imm2", "property": "electric field gradients and quadrupole couplings", "method": {"name": "r²SCAN", "program": "dft", "known_error": "In our tests on 74 crystals, none a known magnet or with a U, 83 quadrupole couplings lay typically 10% from the measured ones, but small ones can be far off, and in four salts with nearly degenerate d orbitals Fe's Mössbauer splittings were mostly 1.6 to 3 times too large."}, "notes": ["The gradients are for atoms at rest. Vzz is the tensor's principal value of largest size. A coupling is the size of eQVzz/h, for the isotope's tabulated quadrupole moment Q (Stone, IAEA, INDC(NDS)-0833, 2021). A site's number counts its element's sites in the structure's order.", "Spin–orbit coupling is left out, which can move the gradients at and beside Gd. In our tests it moved some heavy elements' by next to nothing, and Bi's in Bi₂Se₃ by over half.", "The gradient at Gd is less sure than the known error says: in our tests on three metals, Gd's was 0.4 to 1.6 times the measured one.", "The gradients are those of the magnetic state, whose order, uneven filling of the orbitals or slight distortion can give a site a gradient or an asymmetry that the structure's symmetry forbids. Where it makes a site's atoms differ, the largest is given. An NQR line leaves out the hyperfine field of that order, which would split it.", "The remaining notes are on the crystal's structure and ground state.", "A non-collinear magnetic order, of which none was calculated, may be lower.", "r²SCAN can give a metal moments that are too large, or that the real one lacks, and can choose the wrong order.", "r²SCAN's large moments on Mn made several metals' volumes over 5% too large in our tests."], "caution": "Some of these results are doubtful; see the notes after them.", "structure": {"cell": {"a": 9.089, "b": 9.099, "c": 5.05}, "sites": [["Gd", "2a", 0, 0, 0], ["Mn", "4c", 0.2263, 0, 0.4693], ["Mn", "4c", 0.3523, 0, 0.9584], ["Mn", "4d", 0, 0.2267, 0.5248], ["Mn", "4d", 0, 0.3523, 0.0325], ["Mn", "8e", 0.2468, 0.2551, 0.7439]], "relaxed_in": "r²SCAN", "starting_structure": "a measured one from the Crystallography Open Database"}, "values": {"sites": {"Gd": {"Vzz_1e21_V_per_m2": 5.63, "asymmetry": 0.11, "isotope": "155Gd", "quadrupole_coupling_size_MHz": 173, "highest_NQR_line_MHz": 86.5}, "Mn1": {"Vzz_1e21_V_per_m2": -3.31, "asymmetry": 0.32, "Vzz_axis": "along b", "isotope": "55Mn", "quadrupole_coupling_size_MHz": 26.4, "highest_NQR_line_MHz": 7.78}, "Mn2": {"Vzz_1e21_V_per_m2": 3.42, "asymmetry": 0.41, "Vzz_axis": "at 44° to its shortest bond (to Mn)", "isotope": "55Mn", "quadrupole_coupling_size_MHz": 27.3, "highest_NQR_line_MHz": 7.93}, "Mn3": {"Vzz_1e21_V_per_m2": -3.03, "asymmetry": 0.48, "Vzz_axis": "along a", "isotope": "55Mn", "quadrupole_coupling_size_MHz": 24.2, "highest_NQR_line_MHz": 6.97}, "Mn4": {"Vzz_1e21_V_per_m2": 2.83, "asymmetry": 0.43, "Vzz_axis": "at 43° to its shortest bond (to Mn)", "isotope": "55Mn", "quadrupole_coupling_size_MHz": 22.6, "highest_NQR_line_MHz": 6.55}, "Mn5": {"Vzz_1e21_V_per_m2": -2.47, "asymmetry": 0.44, "Vzz_axis": "at 42° to its shortest bond (to Mn)", "isotope": "55Mn", "quadrupole_coupling_size_MHz": 19.7, "highest_NQR_line_MHz": 5.7}}}, "ground_state": {"method": "r²SCAN", "program": "dft", "energy_above_hull_meV_per_atom": 19, "magnetic_order": "antiferromagnetic"}, "notes_on_the_results": {"notes": ["By Löwdin's projections, Mn1's d orbitals hold 5.55 electrons, and dxy + dx²−y² − (dxz + dyz)/2 − dz² is −0.11, with z along the axis of Vzz; Mn2's d orbitals hold 5.59 electrons, and dxy + dx²−y² − (dxz + dyz)/2 − dz² is +0.02, with z along the axis of Vzz; Mn3's d orbitals hold 5.54 electrons, and dxy + dx²−y² − (dxz + dyz)/2 − dz² is −0.10, with z along the axis of Vzz. These counts move charge from anions to cations, so they compare only between sites with like neighbours, and to about 0.03 electron. A positive imbalance makes Vzz more positive, but uneven p orbitals, which aren't counted, often outweigh it.", "At Gd, a coarser mesh of k-points may change the gradient by up to a quarter, or by 0.04 × 10²¹ V/m² where it is small.", "The remaining notes are on the crystal's structure and ground state.", "Its volume ends 17% larger than in the measured structure from which it began, which is beyond the usual error.", "The crystal's structure is within 0.1 Å of space group I-4m2.", "The crystal's relaxation began in space group I4/mmm with 13 atoms in the primitive cell, and didn't keep that symmetry."]}, "run_times": {"this_property": ["r²SCAN single point with electric field gradients, 2 runs (26 atoms, spin-polarised): 1.7 min (224 k-points) and 1.9 min (128 k-points) on 16 vCPUs (AMD EPYC).", "r²SCAN single point (26 atoms, 224 k-points, spin-polarised): 3.8 min on 16 vCPUs (AMD EPYC).", "Together these used 2.0 vCPU-hours."]}}